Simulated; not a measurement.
{"formula": "Sr2AlNbO6", "space_group": "Fm-3m", "property": "the electronic and static permittivities, Born charges and optical vibrations at Γ", "method": {"name": "the dielectric response, starting from the crystal as relaxed in LDA", "program": "our DFT code", "run_in": "LDA", "as_run": ["Our DFT code calculated the response to a field and the vibrations at Γ by perturbation theory in LDA, for the relaxed crystal."], "by_quantity": ["birefringence: LDA, of the electrons alone, at long wavelengths; in size", "refractive index: LDA, of the electrons alone, at long wavelengths"], "in_general": "Perturbation theory gives the electronic permittivity and, except in most magnets, the Born charges. Where it can't take the ground state's functional, another stands in. Harmonic vibrations give the ions' part. Against measurements, r²SCAN's electronic permittivity was typically 5% off (HSE06's 2%), at worst 31% high or 66% low, and the top frequency 3%. Across 120 crystals, r²SCAN's static permittivity was typically 4% off below 20, and 21% above. Our DFT code gives the electrons' response and force constants. A repeat uses VASP. Our own scripts take slopes where runs give only forces or Berry phases, impose symmetry and sum rules, find the modes, and apply Gonze and Lee's formulas."}, "notes": ["Our DFT code calculated the response to a field and the vibrations at Γ by perturbation theory in LDA, for the relaxed crystal."], "caution": "Some of these results are doubtful; see the notes after them.", "values": {"electronic_permittivity": 4.63, "static_permittivity": null, "refractive_index": 2.151, "birefringence": 0, "lowest_optical_vibration_at_Γ_in_cm⁻¹": -63, "highest_vibration_at_Γ_without_the_longitudinal_shift_in_cm⁻¹": 863, "highest_vibration_at_Γ_with_the_longitudinal_shift_in_cm⁻¹": 863}, "structure": {"cell": {"a": 7.692}, "sites": [["Sr", "8c", 0.25, 0.25, 0.25], ["Al", "4a", 0, 0, 0], ["Nb", "4b", 0.5, 0.5, 0.5], ["O", "24e", 0.245, 0, 0]], "relaxed_in": "LDA", "starting_structure": "a calculated one from the Materials Cloud three-dimensional crystals database, as copied in the data set Massive Atomic Diversity"}, "notes_on_the_results": {"notes": ["Electronic permittivity ε∞, with the ions held: 4.63. Well below the gap and above the vibrations, the mean gives a refractive index of 2.151.", "Born charges in e, as means over directions: Sr +2.59, Al +4.06, Nb +6.26, O −2.58 (principal values −3.83, −1.96 and −1.96).", "The static permittivity is too unsure to count as a result. A vibration at Γ is imaginary, at 63i cm⁻¹, so in LDA the crystal would distort, unless zero-point motion or heat holds it. The ions' response holds only at a minimum. Moving the atoms along the vibration at 63i cm⁻¹ would lower the space group to I4/m, R-3 or C2/m, or further, depending on how its components are combined. As calculated, the static permittivity would be 26.5.", "Optical vibrations at Γ, without the longitudinal shift, in cm⁻¹: 63i (×3), 139 (×3), 147* (×3), 271 (×3), 310* (×3), 451 (×3), 458* (×3), 588 (×2), 661* (×3), 863. Those marked * are infrared-active. The lowest one's kinetic energy is 100% O, and the highest one's 100% O. With the field that a long polar wave brings, the polar vibrations reach 804 cm⁻¹ at most, so the highest frequency is still the 863 of one that isn't polar."], "on_the_method": {"caveats": ["The static permittivity is too unsure to count as a result. A vibration at Γ is imaginary, at 63i cm⁻¹, so in LDA the crystal would distort, unless zero-point motion or heat holds it."]}}, "run_times": {"this_calculation": ["Our DFT code, LDA DFPT Γ-point phonons, permittivity and Born charges with their ground state (10 atoms, 5×5×5 k-mesh, further k-points of its own for the field's response): 14 s on 4 vCPUs (AMD EPYC)."]}}